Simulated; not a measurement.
{"formula": "Mo3Te4Se2", "space_group": "P-6m2", "property": "dielectric response", "method": {"name": "r²SCAN perturbation theory for the field, and r²SCAN+rVV10 finite displacements for the vibrations, at 0 K", "program": "dft", "known_error": "In our tests against measurements, in r²SCAN, electronic permittivities over 5, in transition metals' compounds, were typically 16% too high (12 crystals), and static ones under 20 in those compounds were 13% off (10, mostly measured at room temperature)."}, "notes": ["In our tests on crystals that have gaps under 1.5 eV and no Pb or Bi, the electronic permittivity was up to 40% off.", "The indices and the reflectance, at normal incidence, hold well below the gap and above the vibrations, and the polarisability is by Clausius and Mossotti's relation. A single permittivity is a mean over directions, and the single index and the reflectance follow from the mean electronic permittivity. The principal indices are listed lowest first, and the birefringence is their spread.", "Tensors have x along a and y in the plane of a and b, and a Born tensor is that of the atom at its site's listed position, with a row for each direction of the field. An element's sites are numbered in the structure's order.", "The listed frequencies are harmonic, at Γ and transverse, with each degenerate set given once. Stability away from Γ wasn't calculated.", "The values leave out spin–orbit coupling.", "The remaining notes are on the crystal's structure and ground state.", "With spin–orbit coupling a gap in r²SCAN+rVV10 is usually too narrow, so it needn't be nearer the real one than the gap without."], "caution": "Some of these results are doubtful; see the notes after them.", "structure": {"cell": {"a": 3.457, "c": 21.454}, "sites": [["Mo", "1a", 0, 0, 0], ["Mo", "2h", "1/3", "2/3", 0.3162], ["Te", "2g", 0, 0, 0.2311], ["Te", "2g", 0, 0, 0.4014], ["Se", "2h", "1/3", "2/3", 0.0751]], "relaxed_in": "r²SCAN+rVV10", "starting_structure": "a calculated one from the Alexandria database"}, "values": {"static_permittivity": 15.0, "electronic_permittivity": 14.1, "ionic_permittivity": 0.85, "refractive_index": 3.76, "principal_refractive_indices": [2.592, 4.225, 4.225], "birefringence": 1.633, "reflectance_below_the_gap": 0.336, "electronic_polarisability_Å3_per_formula_unit": 43.2, "static_permittivity_tensor": [[19.1, 0, 0], [0, 19.1, 0], [0, 0, 6.83]], "electronic_permittivity_tensor": [[17.9, 0, 0], [0, 17.9, 0], [0, 0, 6.72]], "born_charges_e": [{"site": "Mo1", "mean": -1.28, "tensor": [[-1.44, 0, 0], [0, -1.44, 0], [0, 0, -0.98]]}, {"site": "Mo2", "mean": -2.45, "tensor": [[-3.19, 0, 0], [0, -3.19, 0], [0, 0, -0.96]]}, {"site": "Te1", "mean": 1.21, "tensor": [[1.59, 0, 0], [0, 1.59, 0], [0, 0, 0.44]]}, {"site": "Te2", "mean": 1.21, "tensor": [[1.58, 0, 0], [0, 1.58, 0], [0, 0, 0.48]]}, {"site": "Se", "mean": 0.67, "tensor": [[0.74, 0, 0], [0, 0.74, 0], [0, 0, 0.53]]}], "infrared_active_frequencies_cm-1": [21, 36, 120, 176, 241, 268, 295, 336], "permittivity_that_each_adds": [0.0, 0.0, 0.0, 0.0, 0.74, 0.07, 0.02, 0.01], "other_optical_frequencies_cm-1": [5, 28, 120, 160, 177, 241, 241, 296], "highest_polar_longitudinal_frequency_cm-1": 337}, "ground_state": {"method": "r²SCAN+rVV10", "program": "dft", "energy_above_hull_meV_per_atom": 39, "magnetic_order": "none"}, "notes_on_the_results": {"notes": ["The least direct gap is only 0.41 eV in r²SCAN+rVV10, whose gaps are usually too narrow, so the electronic permittivity and the figures that grow with it may be too large. In our tests r²SCAN's ε∞ was 7% above measurement in GaAs, but 29% in Cu₂O, whose band edge has d states.", "Of the 0.85 that the ions add to the mean permittivity, 0.74 comes from the vibration at 241 cm⁻¹ (kinetic energy 73% Mo and 27% Te) and 0.07 from that at 268 cm⁻¹ (62% Mo and 38% Se). The polar vibrations' mean frequency, weighted by what each adds and taken over inverse squares, is 245 cm⁻¹. That leaves out those under 241 cm⁻¹, which together add under 0.01.", "The lowest optical vibration's kinetic energy is 73% Te and 27% Mo, and the highest one's 62% Mo and 38% Se.", "The lowest frequency is too near zero to tell whether the crystal would distort, since for such a vibration a real one under 20 cm⁻¹ can't be told from an imaginary one.", "In this method a strain lowers the structure's energy, so it is mechanically unstable, and these values are for it undistorted.", "The remaining notes are on the crystal's structure and ground state.", "In r²SCAN+rVV10, a gap as narrow as this crystal's is often half the real one, or less."]}, "run_times": {"this_property": ["r²SCAN+rVV10 finite-difference Γ-point phonons with their ground state (9 atoms, 242 k-points): 3.9 min on 16 vCPUs (Intel Xeon).", "r²SCAN DFPT permittivity and Born charges with their ground state (9 atoms, 242 k-points, 1,600-point k-mesh for the field's response in a reduced basis): 7.2 min on 16 vCPUs (Intel Xeon).", "Together these used 3.0 vCPU-hours."]}}